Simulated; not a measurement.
{"formula": "CaHfRu6B4", "space_group": "Pmmm", "property": "electric field gradients and quadrupole couplings", "method": {"name": "r²SCAN", "program": "dft", "known_error": "In our tests on 74 crystals, 83 quadrupole couplings of various elements lay typically 10% from the measured ones, and within 25% four times in five, though small ones can be far off."}, "notes": ["The gradients are for atoms at rest. Vzz is the tensor's principal value of largest size. A coupling is the size of eQVzz/h, for the isotope's tabulated quadrupole moment Q (Stone, IAEA, INDC(NDS)-0833, 2021). A site's number counts its element's sites in the structure's order.", "Spin–orbit coupling is left out, which can move the gradients at and beside Hf. In our tests it moved some heavy elements' by next to nothing, and Bi's in Bi₂Se₃ by over half."], "caution": "Some of these results are doubtful; see the notes after them.", "values": {"sites": {"Ca": {"Vzz_1e21_V_per_m2": 4.52, "asymmetry": 0.3, "isotope": "43Ca", "quadrupole_coupling_size_MHz": 4.46, "highest_NQR_line_MHz": 0.947}, "Hf": {"Vzz_1e21_V_per_m2": -12.4, "asymmetry": 0.52, "isotope": "177Hf", "quadrupole_coupling_size_MHz": 1009, "highest_NQR_line_MHz": 210}, "Ru1": {"Vzz_1e21_V_per_m2": -5.93, "asymmetry": 0.92, "isotope": "101Ru", "quadrupole_coupling_size_MHz": 66.0, "highest_NQR_line_MHz": 17.7}, "Ru2": {"Vzz_1e21_V_per_m2": 8.84, "asymmetry": 0.15, "isotope": "101Ru", "quadrupole_coupling_size_MHz": 98.3, "highest_NQR_line_MHz": 29.3}, "Ru3": {"Vzz_1e21_V_per_m2": 7.19, "asymmetry": 0.84, "isotope": "101Ru", "quadrupole_coupling_size_MHz": 80.0, "highest_NQR_line_MHz": 21.7}, "B1": {"Vzz_1e21_V_per_m2": -0.26, "asymmetry": 0.74, "Vzz_axis": "along a", "isotope": "11B", "quadrupole_coupling_size_MHz": 0.259, "highest_NQR_line_MHz": 0.141}, "B2": {"Vzz_1e21_V_per_m2": 0.18, "asymmetry": 0.52, "Vzz_axis": "along b", "isotope": "11B", "quadrupole_coupling_size_MHz": 0.179, "highest_NQR_line_MHz": 0.094}}}, "structure": {"cell": {"a": 2.975, "b": 5.509, "c": 9.392}, "sites": [["Ca", "1a", 0, 0, 0], ["Hf", "1g", 0, 0.5, 0.5], ["Ru", "1d", 0.5, 0, 0.5], ["Ru", "1f", 0.5, 0.5, 0], ["Ru", "4v", 0.5, 0.2635, 0.2652], ["B", "2q", 0, 0, 0.3286], ["B", "2r", 0, 0.5, 0.1648]], "relaxed_in": "r²SCAN", "starting_structure": "a calculated one, made by putting other elements into a structure from the Materials Project or the Crystallography Open Database and relaxing it with the learned potential PET-OMat"}, "ground_state": {"method": "r²SCAN", "program": "dft", "energy_above_hull_meV_per_atom": 65, "magnetic_order": "none"}, "notes_on_the_results": {"notes": ["At B2, a coarser mesh of k-points changes the gradient by 6%.", "By Löwdin's projections, B1's p orbital along the axis of Vzz holds 0.85 electrons, and the two across it 0.85 each on average; B2's p orbital along the axis of Vzz holds 0.84 electrons, and the two across it 0.84 each on average. These counts move charge from anions to cations, so they compare only between sites with like neighbours, and to about 0.03 electron. In our tests an imbalance of under 0.2 electron followed the gradient poorly.", "At Ca, Hf, Ru1, Ru2 and Ru3, a coarser mesh of k-points may change the gradient by up to a quarter, or by 0.04 × 10²¹ V/m² where it is small.", "Where the asymmetry is near 1, Vzz's sign and axis say little."]}, "run_times": {"this_property": ["r²SCAN single point with electric field gradients (12 atoms, 1,200 k-points): 14 s on 16 vCPUs (AMD EPYC).", "r²SCAN single point with electric field gradients (12 atoms, 576 k-points): 31 s on 4 vCPUs (AMD EPYC).", "r²SCAN single point (12 atoms, 576 k-points): 42 s on 4 vCPUs (AMD EPYC).", "Together these used 8.6 vCPU-minutes."]}}